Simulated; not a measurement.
{"step": "Mo((CH3)3CN)2(N(CH3)2)(NH2)* → Mo((CH3)3CN)2(NH2)* + N(CH3)2*", "face": "β-Mo₂N(001)", "about": "Part of a network of reactions for the thermal atomic layer deposition of Mo2N on itself. The slab was cut from the crystal at rev-vdW-DF2's lattice (a = 4.244, c = 7.987 Å), and is 10.3 Å thick, with its lowest 67% of atoms held and Mo and N outermost. In rev-vdW-DF2 it had the lowest surface energy of 12 endings with the film's own formula, of 8 low-index faces that aren't polar, each in its smallest cell. In rev-vdW-DF2's tests of this slab with Cl, CO and an adatom, a finer k-mesh than the energies' moved an energy of adsorption by up to 0.03 eV (1.3%), a wider cell (where the site was the same) by 0.01 eV (0.4%), and more held layers by 0.01 eV (0.6%), where the percentages are of those energies' mean size. In rev-vdW-DF2 3.5% of the bulk crystal's phonon modes are imaginary, down to 125i cm⁻¹, so it may distort, though this slab didn't. By that functional's static energies this ending would take up more N wherever the film is stable, so a lone fragment here binds to a face that would probably be partly covered. Vibrations are taken on a rigid slab, so by the reduced mass the stretch of a bond to one of its N, other than H's, can be a quarter or more too low. The film is taken to be this form of the crystal, though it may grow in another, or be amorphous.", "method": "Plane-wave PAW DFT in our DFT code. rev-vdW-DF2 made the structures and vibrations, from starts that learned potentials proposed, and r²SCAN+rVV10, optB88-vdW and RPBE are single points on those structures. optB88-vdW is close kin to rev-vdW-DF2, so their agreement shows little, and RPBE has no dispersion, so it binds large fragments too weakly. A star marks what is adsorbed. Each fragment is alone in its cell on a clean face, where a film that grows is crowded and rough. Energies are electronic, with no zero-point energy unless they say so. The slab is Mo108N54, with its lowest 108 atoms held, in a cell of 1.62 nm² by 27.5 Å, with a dipole correction. Its k-mesh is 2×2 shifted for structures and 2×2 shifted for energies, which are extrapolated from a Gaussian smearing of 0.2 eV. Each energy had a search for lower electronic states. rev-vdW-DF2's also tested for a magnet, and the other methods have spin only where it found one. Wavenumbers are with the slab held still, so by the reduced mass the stretch of a bond to one of its atoms is too low, by up to about half where that atom is much the lighter. Reactants and products are each at their lowest found, and apart, from runs that aren't among those timed here. Atoms count as bonded within 1.22 times the sum of their covalent radii plus 0.1 Å, and hollows of different stacking aren't told apart.", "search": "The learned potential PET-MAD began 18 scans and 40 guesses with the bonds half made, and refined the lowest, which it also tried at 24 other places. Another learned potential climbed from 32 copies of the lowest tops. DFT tried 1 of the lowest paths, and a lower one may exist. Moves between sites and conformers are taken to be faster than the step. One calculator jumped between all these structures, which is the likely cause of any warning on its trajectory's energy.", "known_errors": ["Against 15 barriers of small molecules on Ru, Rh, Ir and NiAl, derived from measurements (three are those of functionals that match molecular beams, one of them RPBE), the mean absolute error was 0.41 eV (46% of the mean size) in rev-vdW-DF2, 0.50 (55%) in r²SCAN+rVV10, 0.35 (39%) in optB88-vdW and 0.16 (18%) in RPBE. On average rev-vdW-DF2 put the 7 from the gas 0.56 eV (77%) too low, the 5 splittings on the surface 0.29 eV (31%) too low and the 3 recombinations 0.28 eV (22%) too high. In rev-vdW-DF2, 29 differences between them of over 0.2 eV (0.87 on average) were 58% off, and 86% had the right sign. So rev-vdW-DF2 missed our pass mark (0.2 eV and 25%, with differences under 50% off and 85% right in sign). RPBE met it. Trends between faces are barely tested. No measured case had a halogen, a precursor or a large ligand, or was on Mo or a silicide.", "In all 26 whole reactions that were checked against tabulated enthalpies (of metal halides, carbonyls and RuO₄), all four methods put the way from the gaseous precursor to the film too far uphill, by a mean 1.6 to 1.9 eV a molecule (47% to 57% of the mean size). Their spread doesn't show this error, and how it's shared among the steps is unknown.", "A random 162 steps were searched again on PET-MAD alone, about three times as hard and from another seed. In rev-vdW-DF2 its top was over 0.1 eV lower (about 14% of a typical barrier) in 24, and that much higher in 11. Only 10 of the lower ones were converged saddles that lead to the products, and those were at most 0.5 eV lower.", "As a test of the program alone, VASP made r²SCAN+rVV10 single points on the same structures for 1099 steps of smaller fragments without spin. Its barriers differed from our DFT code's by a mean 0.004 eV (0.6% of their mean size), and by at most 0.03."], "outcome": "The top is a saddle that was converged on DFT's forces, with a negative curvature along its mode. DFT relaxations from its two sides gave the structures before and after it. Those could stop at 0.05 eV/Å, so either may be a shelf and no true minimum.", "top_above_the_reactants_eV": {"rev-vdW-DF2": 1.23, "r²SCAN+rVV10": 1.31, "optB88-vdW": 1.2, "RPBE": 1.07, "range": "0.24 eV, 20% of their mean size (0.11 eV without RPBE)"}, "reaction_energy_eV": {"rev-vdW-DF2": 0.66, "r²SCAN+rVV10": 0.72, "optB88-vdW": 0.68, "RPBE": 0.38, "range": "0.34 eV, 56% of their mean size (0.06 eV without RPBE)", "signs": "agree"}, "rates": {"about": "By transition-state theory, at kT/h over the highest in free energy of the top and the two sides, with no tunnelling, diffusion or count of equivalent paths. Where two fragments meet, a constant is per site, and is to be multiplied by both coverages. The adsorbate's atoms vibrate harmonically on a rigid slab, with imaginary modes and those under 50 cm⁻¹ raised to that, which understates the entropy of what is loosely bound.", "°C": [200, 300, 400], "forward": {"rev-vdW-DF2_zero_point_change_to_the_top_eV": -0.07, "rev-vdW-DF2_prefactor_over_the_top_at_300_°C_per_s": "2.5e+13", "log10_rate_constant_per_s": {"rev-vdW-DF2": [1.0, 3.2, 4.8], "r²SCAN+rVV10": [0.1, 2.5, 4.2], "optB88-vdW": [1.2, 3.4, 5.0], "RPBE": [2.7, 4.6, 5.9], "range": [2.6, 2.1, 1.7], "range_without_RPBE": [1.1, 0.9, 0.8]}}, "backward": {"rev-vdW-DF2_zero_point_change_to_the_top_eV": -0.02, "rev-vdW-DF2_prefactor_over_the_top_at_300_°C_per_s": "3.9e+12", "log10_rate_constant_per_s": {"rev-vdW-DF2": [6.8, 7.8, 8.5], "r²SCAN+rVV10": [6.6, 7.6, 8.4], "optB88-vdW": [7.3, 8.2, 8.9], "RPBE": [5.5, 6.8, 7.6], "range": [1.8, 1.4, 1.3], "range_without_RPBE": [0.7, 0.6, 0.5]}}}, "in_rev-vdW-DF2": {"apart": {"Mo((CH3)3CN)2(N(CH3)2)(NH2)*": "Mo to 4 Mo; N to 1 Mo (×4)", "Mo((CH3)3CN)2(NH2)*": "Mo to 4 Mo; N to 1 Mo (×3)", "N(CH3)2*": "N to 2 Mo"}, "along_the_path": {"before": {"eV_against_the_top_on_the_structures_mesh": -1.23, "parting_Mo1–N34_Å": 2.18, "bonded": "Mo to 4 Mo; N to 1 Mo (×4)"}, "top": {"eV_against_the_top_on_the_structures_mesh": 0.0, "parting_Mo1–N34_Å": 3.19, "bonded": "Mo to 4 Mo; N to 1 Mo (×4); H to 1 Mo"}, "after": {"eV_against_the_top_on_the_structures_mesh": -0.16, "parting_Mo1–N34_Å": 3.65, "bonded": "Mo to 4 Mo; N to 1 Mo (×3); N to 2 Mo"}}, "at_the_top": {"bonds_to_the_slab_Å": {"Mo1–Mo(s)": [2.74, 2.77, 2.85, 2.94], "N15–Mo(s)": [2.06], "N29–Mo(s)": [2.07], "H32–Mo(s)": [2.17], "N34–Mo(s)": [2.16], "N39–Mo(s)": [2.13]}, "own_bonds_Å": {"C2–C6": 1.54, "C6–C7": 1.54, "C6–C11": 1.54, "Mo1–N15": 1.95, "C6–N15": 1.47, "C16–C20": 1.54, "C20–C21": 1.54, "C20–C25": 1.54, "Mo1–N29": 1.93, "C20–N29": 1.46, "C30–N34": 1.46, "N34–C35": 1.47, "Mo1–N39": 2.08}, "bader_charge_e": -1.41, "bader_charges_e": {"Mo1": 1.25, "C2": 0.01, "C6": 0.38, "C7": 0.02, "C11": 0.01, "N15": -1.15, "C16": 0.02, "C20": 0.39, "C21": 0.01, "C25": 0.01, "N29": -1.15, "C30": 0.31, "N34": -1.07, "C35": 0.3, "N39": -1.14}, "work_function_eV": {"clean": 4.16, "with_it": 3.22}, "d_band_centre_of_the_bonded_atoms_when_clean_eV": -0.32, "largest_move_of_a_slab_atom_Å": 0.21, "wavenumbers_cm-1": "175i 61 69 75 80 82 89 92 119 140 142 177 184 196 203 218 230 238 239 245 251 262 271 281 285 290 299 322 335 357 364 376 378 383 417 492 505 514 519 521 527 583 601 612 709 746 767 772 869 878 885 888 903 913 913 967 983 986 1001 1003 1004 1009 1054 1086 1104 1149 1163 1175 1176 1183 1184 1188 1290 1305 1317 1323 1342 1349 1352 1380 1393 1398 1404 1406 1408 1414 1415 1421 1428 1432 1437 1440 1441 1445 1449 1469 1471 2729 2773 2804 2818 2845 2851 2865 2872 2878 2924 2929 2960 2961 2965 2969 2985 2994 2996 2999 3002 3015 3021 3030 3070 3358 3448", "structure_Å": "Mo1 0.00 0.00 1.71; C2 -0.43 -2.11 4.35; H3 -1.25 -1.39 4.30; H4 0.51 -1.57 4.56; H5 -0.62 -2.80 5.19; C6 -0.30 -2.88 3.02; C7 -1.64 -3.60 2.74; H8 -2.46 -2.90 2.52; H9 -1.94 -4.23 3.60; H10 -1.51 -4.30 1.88; C11 0.78 -3.97 3.16; H12 1.73 -3.56 3.54; H13 0.97 -4.44 2.18; H14 0.45 -4.75 3.85; N15 0.00 -1.94 1.93; C16 -1.13 3.69 3.04; H17 -1.18 4.29 2.10; H18 -2.02 3.05 3.09; H19 -1.15 4.40 3.88; C20 0.17 2.86 3.04; C21 0.26 2.08 4.37; H22 1.18 1.48 4.39; H23 -0.60 1.40 4.47; H24 0.27 2.75 5.24; C25 1.37 3.81 2.93; H26 2.32 3.25 2.91; H27 1.40 4.52 3.77; H28 1.29 4.41 2.00; N29 0.16 1.91 1.93; C30 3.89 0.77 2.24; H31 4.99 0.59 2.28; H32 3.69 1.77 1.76; H33 3.54 0.93 3.28; N34 3.17 -0.33 1.61; C35 3.08 -1.41 2.60; H36 2.57 -2.27 2.16; H37 2.52 -1.09 3.50; H38 4.09 -1.71 2.94; N39 -2.07 0.08 1.89; H40 -2.46 0.94 2.28; H41 -2.54 -0.72 2.31; Mo(s) -2.07 0.06 -0.24; Mo(s) 2.17 0.01 -0.27; Mo(s) -0.05 -2.02 -0.13; Mo(s) 0.05 2.07 -0.12; Mo(s) 4.32 2.20 -0.27"}}, "notes": ["Whatever has over nine atoms other than H is in a wider cell than the rest. Each energy is taken against its own cell's clean slab."], "doubts": ["Some of these results are doubtful; see the notes after them."], "notes_on_the_results": {"doubts": ["Mo((CH3)3CN)2(NH2)* had the program's warning on its electronic state: density in vacuum.", "The top had the program's warning on its electronic state: density in vacuum."]}, "run_times": ["a search for a fragment's poses with the learned potential PET-MAD (203 atoms): 2,222 s on 16 vCPUs (AMD EPYC).", "a search for a step's saddles with the learned potential PET-MAD (203 atoms): 3,614 s on 16 vCPUs (AMD EPYC).", "rev-vdW-DF2 search for a saddle and its ends in our DFT code, with the learned potential PET-MAD choosing the steps (203 atoms): 1,987 s on 16 vCPUs (AMD EPYC).", "rev-vdW-DF2 relaxation of a slab in our DFT code (162 atoms): 446 s on 16 vCPUs (Intel Xeon).", "rev-vdW-DF2 single point on a slab in our DFT code, with a search for lower electronic states, 3 runs (162 to 203 atoms): 73 to 807 s each on 16 vCPUs (AMD EPYC, Intel Xeon).", "r²SCAN+rVV10 single point on a slab in our DFT code, with a search for lower electronic states, 2 runs (162 to 203 atoms): 229 to 563 s each on 16 vCPUs (AMD EPYC, Intel Xeon).", "optB88-vdW single point on a slab in our DFT code, with a search for lower electronic states, 2 runs (162 to 203 atoms): 88 to 322 s each on 16 vCPUs (Intel Xeon).", "RPBE single point on a slab in our DFT code, with a search for lower electronic states, 2 runs (162 to 203 atoms): 68 to 315 s each on 16 vCPUs (AMD EPYC, Intel Xeon).", "searches for saddles and their ends with a learned potential, and not DFT (203 atoms): 27 s on one shared H100.", "rev-vdW-DF2 force constants of an adsorbate by finite differences in our DFT code, 7 runs (203 atoms): 1,580 to 7,569 s each on 16 vCPUs (AMD EPYC, Intel Xeon)."]}